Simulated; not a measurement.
{"formula": "Hf4Ni15Ga", "space_group": "P4/mmm", "property": "relaxed structure and formation energy", "method": {"name": "r²SCAN", "program": "dft", "known_error": "On magnetic metals in our tests, it missed measured formation enthalpies by 0.08 eV per atom and volumes by 2% on average. Its competing phases and elements may have used any of our builds. Put on one zero, their energies agreed within 0.13 meV per atom in nine of ten, but about one magnetic run in fifty ended in another state."}, "notes": ["A learned potential took the relaxation's first steps, and DFT finished it. No distortion of lower symmetry was looked for, except any that an order of spins or orbitals brings, so the crystal may be unstable against one.", "The values with spin–orbit coupling rest on a further run, with no atom moved and the spins started along c. All the others leave it out.", "The hull is built from a list of measured and predicted phases of these elements, in the same method. Most of those were relaxed by a learned potential and then loosely by DFT, which in a few left the potential's cell as it was.", "In our tests the cohesive energies of 22 transition metals missed by 0.4 eV per atom on average, and a compound carries its elements' errors in proportion.", "The states at the Fermi level are averaged over about 0.1 eV.", "A label such as Hf1 counts that element's sites, in the structure's order.", "The formation energy is relative to hcp Hf, ferromagnetic fcc Ni and α-Ga.", "Our list of phases has no other structure of this formula, so none was compared."], "caution": "Some of these results are doubtful; see the notes after them.", "structure": {"cell": {"a": 3.677, "c": 18.154}, "sites": [["Hf", "2g", 0, 0, 0.1924], ["Hf", "2g", 0, 0, 0.3975], ["Ni", "1c", 0.5, 0.5, 0], ["Ni", "2e", 0, 0.5, 0.5], ["Ni", "2h", 0.5, 0.5, 0.1947], ["Ni", "2h", 0.5, 0.5, 0.3988], ["Ni", "4i", 0, 0.5, 0.0921], ["Ni", "4i", 0, 0.5, 0.2964], ["Ga", "1a", 0, 0, 0]], "relaxed_in": "r²SCAN", "before_relaxation": {"source": "a calculated one from the Alexandria database", "space_group": "P4/mmm", "cell": {"a": 3.712, "c": 18.353}, "sites": [["Hf", "2g", 0, 0, 0.1922], ["Hf", "2g", 0, 0, 0.3974], ["Ni", "1c", 0.5, 0.5, 0], ["Ni", "2e", 0, 0.5, 0.5], ["Ni", "2h", 0.5, 0.5, 0.195], ["Ni", "2h", 0.5, 0.5, 0.399], ["Ni", "4i", 0, 0.5, 0.0929], ["Ni", "4i", 0, 0.5, 0.2967], ["Ga", "1a", 0, 0, 0]]}}, "values": {"formation_energy_eV_per_atom": -0.443, "energy_above_hull_meV_per_atom": 13, "cohesive_energy_eV_per_atom": 5.35, "band_gap_eV": 0.0, "states_at_fermi_level_per_eV_per_atom": 0.24, "unenhanced_sommerfeld_coefficient_mJ_per_K2_per_mol_of_atoms": 0.57, "density_g_per_cm3": 11.26, "volume_Å3_per_atom": 12.27, "magnetic_order": "ferromagnetic", "kind_of_order_is_decided_in_this_method": false, "net_moment_μB_per_formula_unit": 0.25, "formation_energy_with_spin_orbit_eV_per_atom": -0.448, "band_gap_with_spin_orbit_eV": 0.0, "states_at_fermi_level_with_spin_orbit_per_eV_per_atom": 0.24, "dimensions_of_bonding": 3, "is_polar": false, "nearest_neighbours_Å": {"Ni–Ga": 2.49, "Ni–Ni": 2.49, "Hf–Ni": 2.59}, "neighbours": {"Hf1 and Hf2": "12 Ni at 2.59 to 2.64 Å [cuboctahedron]", "Ni1": "8 Ni at 2.49 Å and 4 Ga at 2.60 Å [cuboctahedron]", "Ni2, Ni3, Ni4 and Ni6": "8 Ni at 2.60 to 2.62 Å and 4 Hf at 2.60 to 2.64 Å [cuboctahedron]", "Ni5": "8 Ni (2 at 2.49, 4 at 2.60 and 2 at 2.62 Å), 2 Ga at 2.49 Å and 2 Hf at 2.59 Å [cuboctahedron]", "Ga": "12 Ni (8 at 2.49 and 4 at 2.60 Å) [cuboctahedron]"}, "shortest_distances_of_other_pairs_Å": {"Hf–Ga": 3.49, "Hf–Hf": 3.68, "Ga–Ga": 3.68}, "lowest_mixture_of_other_formulas": [{"formula": "HfNi3", "space_group": "P6_3/mmc", "share_of_atoms": 0.8, "formation_energy_eV_per_atom": -0.501}, {"formula": "Ni3Ga", "space_group": "Pm-3m", "share_of_atoms": 0.2, "formation_energy_eV_per_atom": -0.278, "structure_is_from": "the Materials Project"}], "energy_above_that_mixture_meV_per_atom": 13}, "notes_on_the_results": {"notes": ["The relaxed crystal is itself among the listed phases, one from Alexandria.", "The magnetic order is undecided, since the lowest states are too close to rank with confidence. DFT often gives a metal weak moments that the real one lacks, so this one's may not be real."]}, "run_times": {"relaxation_and_ground_state": ["The learned potential PET-OMat, first guess at the structure, which DFT may not use (20 atoms): 14 s on 4 vCPUs (Intel Xeon).", "r²SCAN single point, 4 runs (20 atoms): from 24 s (128 k-points, light settings) to 49 s (128 k-points, spin-polarised, light settings) on 4 vCPUs (Intel Xeon), summing to 2.7 min.", "r²SCAN single point, 14 runs: from 15 s (20 atoms, 162 k-points, spin-polarised, light settings) to 7.7 min (80 atoms, 50 k-points, spin-polarised, light settings) on 16 vCPUs (Intel Xeon), summing to 24 min.", "r²SCAN relaxation (20 atoms, 144 k-points, 5 steps): 16 s on 16 vCPUs (Intel Xeon).", "r²SCAN single point with band energies (20 atoms, 900 k-points, bands at 124 k-points, spin-polarised): 3.2 min on 16 vCPUs (Intel Xeon).", "r²SCAN single point with density of states (20 atoms, 98 k-points, 784-point k-mesh for the density of states, spin-polarised): 46 s on 16 vCPUs (Intel Xeon).", "r²SCAN+SOC single point with density of states (20 atoms, 98 k-points, 784-point k-mesh for the density of states): 2.7 min on 16 vCPUs (Intel Xeon).", "Together these used 8.5 vCPU-hours."]}}